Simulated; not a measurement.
{"formula": "Ta6VFe5", "space_group": "Cmmm", "property": "orbital make-up of the electronic states", "method": {"name": "r²SCAN, with Löwdin's projections of the states", "program": "our DFT code", "known_error": "In our tests on 61 crystals, our DFT code and VASP agreed within 0.05 eV on a centre and 1 point on a share nine times in ten, but another choice of orbitals often changes a share by 10 to 60% of itself, and typically moves a centre by 0.1 eV, or by 0.3 for an early metal's d and 0.7 for a metal's p."}, "notes": ["Our DFT code projects the states on free atoms' orbitals, made orthogonal by Löwdin's method, and our own script averages over energy, so counts and shares are approximate.", "A shell's centre is the mean energy of the middle 80% of its filled states, over all its element's atoms, and its marks are the means around their 10% and 90% points. Its count includes its share of the bonds, so a formally empty shell has one too.", "Energies are from the Fermi level, and states are counted down to −12 eV, or −17 for Ta 5d and V 3d. A shell may have gaps between its marks, so its centre is a mean and needn't be a level. Weight in a distant band can pull a mark far out, and the centre too.", "Densities of states are of both spins, and are converged to about 5%, except beside narrow peaks and in dips. Those at the Fermi level are averaged over about 0.1 eV, so beside a steep edge they take in its tail.", "The rest of the states lies in shells that aren't named, such as most elements' outer s, or in no orbital, as between the atoms. Most metals' empty p shells aren't projected on, so their neighbours' counts and shares take in part of that weight.", "These states are calculated without spin–orbit coupling, which would split Ta 5d.", "The remaining notes are on the crystal's structure and ground state.", "r²SCAN puts the magnetic metals Cr, Fe and Co too low in energy beside many of their compounds, so one that has been made can seem unstable, most of all where that element is among its competing phases.", "r²SCAN can give a metal moments that are too large, or that the real one lacks, and can choose the wrong order."], "caution": "The crystal's structure or ground state is in some doubt; see the notes after the results.", "structure": {"cell": {"a": 4.362, "b": 13.055, "c": 6.137}, "sites": [["Ta", "4k", 0, 0, 0.2528], ["Ta", "8n", 0, 0.3321, 0.2515], ["V", "2b", 0.5, 0, 0], ["Fe", "2c", 0.5, 0, 0.5], ["Fe", "4i", 0, 0.1662, 0], ["Fe", "4j", 0, 0.1681, 0.5]], "relaxed_in": "r²SCAN", "starting_structure": "a calculated one from the Alexandria database"}, "values": {"filled_shells": {"Ta 5d": {"electrons_per_atom": 4.0, "centre_eV": -2.61, "lower_mark_eV": -4.6, "upper_mark_eV": -0.7}, "V 3d": {"electrons_per_atom": 4.0, "centre_eV": -1.43, "lower_mark_eV": -3.7, "upper_mark_eV": -0.3}, "Fe 3d": {"electrons_per_atom": 6.8, "centre_eV": -2.2, "lower_mark_eV": -3.9, "upper_mark_eV": -0.8}}, "states_at_the_fermi_level_per_eV_per_atom": 0.76, "mean_states_per_eV_per_atom_in_ranges_from_the_fermi_level": {"−1.5 to 0 eV": 1.13, "−0.3 to 0 eV": 0.77, "0 to 0.3 eV": 0.83, "0 to 1.5 eV": 0.7}, "shares_at_the_fermi_level_percent": {"Ta 5d": 38, "Fe 3d": 36, "V 3d": 13, "the rest": 13}, "states_at_the_fermi_level_per_eV_per_atom_of_its_element": {"Ta 5d": 0.58, "V 3d": 1.19, "Fe 3d": 0.65}}, "ground_state": {"method": "r²SCAN", "program": "our DFT code", "energy_above_hull_meV_per_atom": 74, "magnetic_order": "ferromagnetic", "kind_of_order_is_decided_in_this_method": false}, "notes_on_the_results": {"notes": ["Within 1.5 eV of the Fermi level the density of states, per eV and atom and averaged over about 0.1 eV, is highest (1.59) at −1.00 eV. Within 1.5 eV of the Fermi level it is lowest (0.50) at +0.90 eV.", "The remaining notes are on the crystal's structure and ground state.", "The magnetic order is undecided, since the lowest states are too close to rank with confidence."]}, "run_times": {"this_property": ["Our DFT code, r²SCAN single point with density of states (12 atoms, 486 k-points, 2,816-point k-mesh for the density of states, spin-polarised): 4.0 min on 16 vCPUs (Intel Xeon)."]}}